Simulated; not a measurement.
{"title": "Hydrogen abstraction by a radical, on β-Si₃N₄(0001) with 6.0 NH₂ and 6.0 NH per nm²: first SiH₂Cl₂ binds at N–H and loses Cl as HCl; and in this step the radical NH₂ takes a hydrogen from the grafted group's central atom", "sort": "hydrogen abstraction by a radical", "process": "Steps of this sort occur in a plasma's half-cycle of atomic layer deposition. These molecules and this surface are one of many combinations that were calculated for comparison, and need not be a working process.", "equation": "N–SiH₂Cl* + NH₂ → N–SiHCl* + NH₃", "notation": "A star marks what is bound to the surface. The atoms before a grafted atom count the surface's hydrogens that its ligands have taken, and it may be bonded to more.", "surface": "β-Si₃N₄(0001) with 6.0 NH₂ and 6.0 NH per nm², carrying the product of N–H* + SiH₂Cl₂ → N–SiH₂Cl* + HCl. Its Si atom is bonded to one NH of the face's own", "molecules": ["SiH₂Cl₂, dichlorosilane (DCS)", "NH₂, amino radical"], "series": [{"series": "on several surfaces: first SiH₂Cl₂ binds at X–H and loses Cl as HCl; and in this step the radical NH₂ takes a hydrogen from the grafted group's central atom", "what_changes": "the surface", "here": "β-Si₃N₄(0001) with 6.0 NH₂ and 6.0 NH per nm²"}, {"series": "on β-Si₃N₄(0001) with 6.0 NH₂ and 6.0 NH per nm²: first a precursor of Si binds at N–H and loses Cl as HCl; and in this step the radical NH₂ takes a hydrogen from the grafted group's central atom", "what_changes": "the rest of the precursor", "here": "SiH₂Cl₂"}, {"series": "on β-Si₃N₄(0001) with 6.0 NH₂ and 6.0 NH per nm²: first SiH₂Cl₂ binds at N–H and loses Cl as HCl; and in this step the radical R takes a hydrogen from the grafted group's central atom", "what_changes": "the radical R", "here": "NH₂"}], "method": {"slab": "The slab was cut from the bulk crystal, with five atomic planes. Its lowest layers are held at the bulk's places, and their cut bonds are capped with H. Its top was annealed with the learned potential PET-MAD-S 1.6, and r²SCAN+rVV10 then chose among several forms. The cell has r²SCAN+rVV10's own lattice constants. The crystal's own narrow channels run straight through the slab, to its held back. For this record DFT relaxed all but the 60 held atoms of the slab's 162 (Si₄₆N₆₉H₄₆Cl), in a periodic cell of 13.16 by 13.16 Å at 120° (1.50 nm²) that is 25 Å high. Any DFT that went into making the slab beforehand, as for its lattice constants, was done in our DFT code, another plane-wave PAW code.", "dft": "Plane-wave PAW DFT in VASP 6.6.1, with a cutoff of 500 eV, the Γ point alone, Gaussian smearing of 0.01 eV and a dipole correction. Each gas is one molecule in a box, at the same cutoff. The PAW datasets are VASP's Cl_h, H_GW, N_GW_new and Si, whose projectors are applied in real space on slabs. Structures were converged on r²SCAN+rVV10's own forces, to 0.03 eV/Å unless a doubt says otherwise, by our optimiser, in which a learned potential only chooses the next point. Each energy is then a single point from a fresh start, with its total moment held at a whole number. Where a closed shell on a slab had orbitals that polarise easily, or a narrow gap, a start with opposed moments was tried too, and a triplet if that won, if the gap was narrow or, in r²SCAN+rVV10, if one atom had filled and empty levels close together. A molecule with a small gap was tried at other total moments. Other methods began from r²SCAN+rVV10's moments, and on a slab kept an open shell's total. The lowest state is given, and that search can miss a lower one. The values in HSE06-D3(BJ), rev-vdW-DF2 and RPBE are such single points on r²SCAN+rVV10's structures, and not those methods' own minima or saddles. RPBE has no dispersion term, so can put a state that dispersion binds, as it does a large adsorbed molecule, far too high. Short launches in RPBE start each run, seed its spins, and print the charges of r²SCAN+rVV10's orbitals, which they then hold still. Their energies and forces, of which VASP can warn, aren't used.", "search": "The radical was set down by rule at the 2 most open sites, and the path was sought in DFT from there, with no wider search. Each saddle has a negative curvature in DFT, and was followed down on both sides. Another path, or another reaction altogether, may exist.", "clusters": "A value “on a cluster” is the slab's in HSE06-D3(BJ), plus the named method's less HSE06-D3(BJ)'s on H6ClN2Si, which is cut from each structure around the reacting atoms, with H on its 1 cut bonds. A gas is its own cluster. Those runs are PySCF's, all-electron and scalar-relativistic (X2C), with density fitting and no counterpoise correction. The functionals are in x2c-TZVPPall with added diffuse functions, and the VV10 and rVV10 terms are evaluated on densities that were converged without them. CCSD(T) is on restricted Hartree–Fock orbitals in x2c-TZVPPall, with a frozen core, and without the empty natural orbitals that MP2 and HSE06 hardly fill. MP2 adds those orbitals and the step to x2c-QZVPPall with diffuse functions, without extrapolating. Whatever the cluster leaves out, such as most of a molecule's binding by dispersion, stays the hybrid's. As a test of the cut, the change from r²SCAN+rVV10 to HSE06-D3(BJ) in the reaction energy differs by 0.03 eV between cluster and slab, or 3% of that value. In six other cases, ωB97M-V's values on a cluster lay a mean 0.07 eV (6%) from its values on the whole slab in our DFT code, mostly binding more, and 0.19 eV (25%) for one adsorption.", "zero_point_terms": "They are harmonic, from the vibrations of 9 atoms at and around the reacting bonds, with all the others held. Each is for r²SCAN+rVV10's own states, and needn't suit a method whose value is between others. DFT's are from central differences of 0.03 Å, which soften the turning of an X–H, so that a free H₂'s or HF's reads up to about 200i cm⁻¹. "}, "known_errors": ["This sort of step hasn't been checked against measurements. Where 17 of our saddles' energies from the gas were set against experiments, mostly for small molecules on silicon and metals, r²SCAN+rVV10 was off by 0.38 eV on average (70% of their mean size), and too low in 16. On the same structures the error was 0.30 eV (55%) in rev-vdW-DF2, 0.28 eV (51%) in RPBE. These checks, and any counts of repeated searches, are from calculations in our DFT code, another code. On our DFT code's structures for 81 cases, VASP's barriers and energies differed from that code's by a mean 0.016 eV in r²SCAN+rVV10 (1.4% of their mean size), by 0.009 eV or less in HSE06-D3(BJ) and RPBE (under 1%), and by 0.031 eV in rev-vdW-DF2 (3%). In the 38 quickest of 64 cases that were repeated whole, r²SCAN+rVV10's values differed by a median 0.013 eV (1%). But three of those searches ended with another path or site, and had values up to fourfold, or 1.5 eV, apart.", "In our DFT code, a finer k-mesh moved barriers and reaction energies by under 0.01 eV on average (under 1%), and by 0.17 eV at most.", "Energies are electronic ones, extrapolated to no smearing, with no zero-point, thermal or entropy terms and no spin–orbit coupling. They hold for this slab and coverage, and the slab's size wasn't varied for this case."], "reacting_bonds": {"site_and_mechanism": "from a SiH₂ bonded to one Cl and one N", "bonds_to_form": ["N163–H161"], "bonds_to_break": ["Si159–H161"]}, "outcome": "One saddle was found on the path. The path's largest rise is from the path's end to the products apart.", "values": [{"quantity": "barrier", "definition": "The energy of the saddle less that of the path's start.", "eV": {"r²SCAN+rVV10": 0.09, "CCSD(T) on a cluster": 0.27, "HSE06-D3(BJ)": 0.1, "rev-vdW-DF2": -0.03, "RPBE": 0.03, "ωB97M-V on a cluster": 0.23}, "agreement": "The slab's 3 methods with dispersion lie on both sides of zero, and span 0.13 eV.", "zero_point_term_to_add_eV": {"r²SCAN+rVV10": -0.02}}, {"quantity": "saddle's energy from the gas", "definition": "The energy of the saddle less that of the reactants apart. It's negative where the saddle lies below the gas's level.", "eV": {"r²SCAN+rVV10": -0.15, "CCSD(T) on a cluster": 0.07, "HSE06-D3(BJ)": -0.12, "rev-vdW-DF2": -0.27, "RPBE": 0.01, "ωB97M-V on a cluster": 0.02}, "agreement": "The slab's 3 methods with dispersion agree on the sign, and span 0.15 eV, or 100% of r²SCAN+rVV10's value. CCSD(T) on a cluster has the opposite sign to r²SCAN+rVV10.", "zero_point_term_to_add_eV": {"r²SCAN+rVV10": 0.03}}, {"quantity": "reverse barrier", "definition": "The energy of the saddle less that of the path's end.", "eV": {"r²SCAN+rVV10": 0.89, "CCSD(T) on a cluster": 1.02, "HSE06-D3(BJ)": 1.01, "rev-vdW-DF2": 0.91, "RPBE": 0.98, "ωB97M-V on a cluster": 1.01}, "agreement": "The slab's 3 methods with dispersion span 0.12 eV, or 13% of r²SCAN+rVV10's value.", "zero_point_term_to_add_eV": {"r²SCAN+rVV10": -0.16}}, {"quantity": "largest rise", "definition": "Each method's own largest rise from one state to a later one, between the reactants and the products, among the states that it calculated. In r²SCAN+rVV10 it's from the path's end to the products apart.", "eV": {"r²SCAN+rVV10": 0.23, "CCSD(T) on a cluster": 0.27, "HSE06-D3(BJ)": 0.23, "rev-vdW-DF2": 0.22, "RPBE": 0.03, "ωB97M-V on a cluster": 0.23}, "agreement": "The slab's 3 methods with dispersion span 0.01 eV, or 4% of r²SCAN+rVV10's value.", "zero_point_term_to_add_eV": {"r²SCAN+rVV10": -0.04}}, {"quantity": "adsorption energy", "definition": "The energy of the path's start less that of the reactants apart. It's negative where the gas binds, before it reacts. That state is only where the aimed path led, and no other place was searched.", "eV": {"r²SCAN+rVV10": -0.23, "CCSD(T) on a cluster": -0.2, "HSE06-D3(BJ)": -0.22, "rev-vdW-DF2": -0.24, "RPBE": -0.02, "ωB97M-V on a cluster": -0.21}, "agreement": "The slab's 3 methods with dispersion agree on the sign, and span 0.02 eV, or 9% of r²SCAN+rVV10's value.", "zero_point_term_to_add_eV": {"r²SCAN+rVV10": 0.05}}, {"quantity": "reaction energy", "definition": "The energy of the products apart less that of the reactants apart. It's negative where the step releases energy. The surface after was relaxed from this path's end, and may not be in its lowest form.", "eV": {"r²SCAN+rVV10": -0.81, "CCSD(T) on a cluster": -0.74, "HSE06-D3(BJ)": -0.9, "rev-vdW-DF2": -0.97, "RPBE": -0.96, "ωB97M-V on a cluster": -0.78}, "agreement": "The slab's 3 methods with dispersion agree on the sign, and span 0.16 eV, or 20% of r²SCAN+rVV10's value. RPBE, without dispersion, has the same sign as r²SCAN+rVV10.", "zero_point_term_to_add_eV": {"r²SCAN+rVV10": 0.15}}, {"quantity": "reaction energy before anything leaves", "definition": "The energy of the path's end less that of the reactants apart.", "eV": {"r²SCAN+rVV10": -1.04, "CCSD(T) on a cluster": -0.95, "HSE06-D3(BJ)": -1.12, "rev-vdW-DF2": -1.18, "RPBE": -0.96, "ωB97M-V on a cluster": -0.99}, "agreement": "The slab's 3 methods with dispersion agree on the sign, and span 0.14 eV, or 13% of r²SCAN+rVV10's value. RPBE, without dispersion, has the same sign as r²SCAN+rVV10.", "zero_point_term_to_add_eV": {"r²SCAN+rVV10": 0.19}}, {"quantity": "desorption energy of what leaves", "definition": "The energy of the products apart less that of the path's end. It includes the surface's relaxation afterwards, and no barrier to it was searched for.", "eV": {"r²SCAN+rVV10": 0.23, "CCSD(T) on a cluster": 0.21, "HSE06-D3(BJ)": 0.23, "rev-vdW-DF2": 0.22, "RPBE": 0.01, "ωB97M-V on a cluster": 0.21}, "agreement": "The slab's 3 methods with dispersion agree on the sign, and span 0.01 eV, or 4% of r²SCAN+rVV10's value.", "zero_point_term_to_add_eV": {"r²SCAN+rVV10": -0.04}}], "rate_constants": {"about": "log₁₀ of rates in s⁻¹ over one saddle at one site, by harmonic transition-state theory. Each takes its method's energies, and r²SCAN+rVV10's quantum vibrations of the atoms that the zero-point terms cover, with those under 50 cm⁻¹ raised to that. The spread is that of the methods with dispersion. It isn't the whole error, since tunnelling, other paths, anharmonic motion and the other atoms' entropy are left out. None is given where a barrier is too low for the theory, or from a molecule that the method binds by under 3kT. They haven't been checked against measurements, and aren't rates of growth or etching.", "tables": [{"of": "From the gas over the saddle. It's for a free site and an ideal gas at 1 Torr, and holds while adsorbed molecules mostly desorb again. None is given where they would mostly fill the site.", "rates": [{"celsius": 100, "log10_per_second": {"r²SCAN+rVV10": 4.7, "CCSD(T) on a cluster": 1.8, "HSE06-D3(BJ)": 4.3, "rev-vdW-DF2": null, "RPBE": 2.6, "ωB97M-V on a cluster": 2.4}}, {"celsius": 200, "log10_per_second": {"r²SCAN+rVV10": 4.4, "CCSD(T) on a cluster": 2.1, "HSE06-D3(BJ)": 4.1, "rev-vdW-DF2": null, "RPBE": 2.7, "ωB97M-V on a cluster": 2.6}}, {"celsius": 300, "log10_per_second": {"r²SCAN+rVV10": 4.2, "CCSD(T) on a cluster": 2.3, "HSE06-D3(BJ)": 4.0, "rev-vdW-DF2": null, "RPBE": 2.9, "ωB97M-V on a cluster": 2.8}}, {"celsius": 400, "log10_per_second": {"r²SCAN+rVV10": 4.2, "CCSD(T) on a cluster": 2.5, "HSE06-D3(BJ)": 3.9, "rev-vdW-DF2": null, "RPBE": 3.0, "ωB97M-V on a cluster": 2.9}}]}, {"of": "From the path's start over the saddle. The molecule can desorb instead, so this doesn't rank gases by how readily they react. Another stretch of the step rises by more than this barrier, so the whole step can be slower.", "rates": [{"celsius": 100, "log10_per_second": {"r²SCAN+rVV10": 11.1, "CCSD(T) on a cluster": 8.6, "HSE06-D3(BJ)": 10.9, "rev-vdW-DF2": null, "RPBE": null, "ωB97M-V on a cluster": 9.1}}, {"celsius": 200, "log10_per_second": {"r²SCAN+rVV10": 11.3, "CCSD(T) on a cluster": 9.3, "HSE06-D3(BJ)": 11.1, "rev-vdW-DF2": null, "RPBE": null, "ωB97M-V on a cluster": 9.7}}, {"celsius": 300, "log10_per_second": {"r²SCAN+rVV10": 11.4, "CCSD(T) on a cluster": 9.7, "HSE06-D3(BJ)": 11.2, "rev-vdW-DF2": null, "RPBE": null, "ωB97M-V on a cluster": 10.1}}, {"celsius": 400, "log10_per_second": {"r²SCAN+rVV10": 11.4, "CCSD(T) on a cluster": null, "HSE06-D3(BJ)": null, "rev-vdW-DF2": null, "RPBE": null, "ωB97M-V on a cluster": null}}]}, {"of": "Backwards from the path's end over the saddle. The molecule can desorb instead, so this doesn't rank gases by how readily they react.", "rates": [{"celsius": 100, "log10_per_second": {"r²SCAN+rVV10": 1.7, "CCSD(T) on a cluster": -0.1, "HSE06-D3(BJ)": 0.1, "rev-vdW-DF2": 1.4, "RPBE": null, "ωB97M-V on a cluster": 0.1}, "spread_in_decades": 1.8}, {"celsius": 200, "log10_per_second": {"r²SCAN+rVV10": 3.7, "CCSD(T) on a cluster": 2.3, "HSE06-D3(BJ)": 2.5, "rev-vdW-DF2": 3.5, "RPBE": null, "ωB97M-V on a cluster": 2.5}, "spread_in_decades": 1.4}, {"celsius": 300, "log10_per_second": {"r²SCAN+rVV10": 5.1, "CCSD(T) on a cluster": 3.9, "HSE06-D3(BJ)": 4.1, "rev-vdW-DF2": 4.9, "RPBE": null, "ωB97M-V on a cluster": 4.0}, "spread_in_decades": 1.2}, {"celsius": 400, "log10_per_second": {"r²SCAN+rVV10": 6.0, "CCSD(T) on a cluster": null, "HSE06-D3(BJ)": 5.2, "rev-vdW-DF2": 5.9, "RPBE": null, "ωB97M-V on a cluster": 5.1}}]}]}, "notes": ["A separate search over sites and conformers found no product of this equation alone that lies more than 0.05 eV below this path's.", "HSE06-D3(BJ)'s exact exchange is on VASP's coarser grid (PRECFOCK = Fast). "], "states": {"about": "All of these are r²SCAN+rVV10's, unless a key names another method. An atom's number is its place in the cell, and a bonded neighbour is any atom within about 1.3 times the sum of the covalent radii, which at a saddle can be a mere contact. Energies count from the surface before the step, with any arriving gas far away. An imaginary wavenumber is from DFT's curvature along a direction that the optimiser's model gave, so its size is roughly a lower limit. Stiff vibrations are the harmonic ones above 1300 cm⁻¹, of the atoms around the reacting bonds alone. An atom's moment is that within its Voronoi cell. A slab's gap and edges are those of the whole thin slab at its k-points, surface states and underside included, so they aren't the material's own. Where a molecule has no bound empty level, its LUMO is a state of its box. The dipole is the whole cell's, and is positive where its positive end is on top. Bader's charges are from VASP's smooth valence density, in basins that critic2 found, and in tests lay up to 0.23 e from those of our DFT code (about 6% of Si's, and 10% of H's). ", "in_order": [{"state": "the surface before the step", "is": "a minimum", "lengths_Å": {"Si159–H161": 1.48}, "stiff_vibrations_per_cm": [2234, 2237, 3271], "bonded_neighbours_Å": {"Si159": "H160 1.48, H161 1.48, N134 1.69, Cl162 2.09", "H161": "Si159 1.48"}, "bader_charges_e": {"Si159": 2.81, "H161": -0.66}, "gap_eV": {"r²SCAN+rVV10": 3.97, "HSE06-D3(BJ)": 4.44}, "band_edges_from_the_vacuum_eV": {"r²SCAN+rVV10": {"highest_filled": -4.7, "lowest_empty": -0.74}, "HSE06-D3(BJ)": {"highest_filled": -5.32, "lowest_empty": -0.88}}, "dipole_e_Å": 0.37}, {"state": "the arriving gas", "is": "a molecule of NH₂", "stiff_vibrations_per_cm": [1527, 3339, 3430], "bonded_neighbours_Å": {"N163": "H164 1.03, H165 1.03"}, "bader_charges_e": {"N163": -0.76}, "moments_muB": {"molecule": 1.0, "N163": 0.86}, "homo_lumo_gap_eV": {"r²SCAN+rVV10": 3.94, "HSE06-D3(BJ)": 5.16}}, {"state": "the path's start", "is": "a minimum", "energy_eV": -0.23, "lengths_Å": {"N163–H161": 2.56, "Si159–H161": 1.48}, "stiff_vibrations_per_cm": [1521, 2213, 2230, 3206, 3337, 3429], "bonded_neighbours_Å": {"Si159": "H160 1.48, H161 1.48, N134 1.68, Cl162 2.10", "H161": "Si159 1.48", "N163": "H165 1.03, H164 1.03"}, "bader_charges_e": {"Si159": 2.8, "H161": -0.64, "N163": -0.83, "sum over the atoms from the gas": -0.01}, "moments_muB": {"cell": 1.0, "N163": 0.83}, "gap_eV": {"r²SCAN+rVV10": 0.67, "HSE06-D3(BJ)": 1.66}, "dipole_e_Å": 0.63}, {"state": "the saddle", "is": "a saddle", "energy_eV": -0.15, "lengths_Å": {"N163–H161": 1.6, "Si159–H161": 1.56}, "angles_deg": {"Si159–H161–N163": 154}, "imaginary_wavenumber_per_cm": 382, "stiff_vibrations_per_cm": [1388, 1519, 2215, 3180, 3358, 3451], "bonded_neighbours_Å": {"Si159": "H160 1.48, H161 1.56, N134 1.68, Cl162 2.09", "H161": "Si159 1.56", "N163": "H164 1.03, H165 1.03"}, "bader_charges_e": {"Si159": 2.71, "H161": -0.45, "N163": -0.93}, "moments_muB": {"cell": 1.0, "N163": 0.63, "H161": 0.11}, "gap_eV": {"r²SCAN+rVV10": 1.25, "HSE06-D3(BJ)": 2.14}, "dipole_e_Å": 0.55}, {"state": "the path's end", "is": "a minimum", "energy_eV": -1.04, "lengths_Å": {"N163–H161": 1.02, "Si159–H161": 2.94}, "stiff_vibrations_per_cm": [1644, 1653, 2141, 3106, 3430, 3543, 3565], "bonded_neighbours_Å": {"Si159": "H160 1.49, N134 1.68, Cl162 2.10", "H161": "N163 1.02", "N163": "H164 1.01, H165 1.01, H161 1.02"}, "bader_charges_e": {"Si159": 2.11, "H161": 0.42, "N163": -1.26}, "moments_muB": {"cell": 1.0, "Si159": 0.59}, "gap_eV": {"r²SCAN+rVV10": 2.0, "HSE06-D3(BJ)": 2.72}, "dipole_e_Å": 0.6}, {"state": "the surface after the step", "is": "a minimum", "stiff_vibrations_per_cm": [2156, 3209], "bonded_neighbours_Å": {"Si159": "H160 1.49, N134 1.69, Cl162 2.09"}, "bader_charges_e": {"Si159": 2.11}, "moments_muB": {"cell": 1.0, "Si159": 0.63}, "gap_eV": {"r²SCAN+rVV10": 2.1, "HSE06-D3(BJ)": 2.82}, "band_edges_from_the_vacuum_eV": {"r²SCAN+rVV10": {"highest_filled": -4.77, "lowest_empty": -2.66}, "HSE06-D3(BJ)": {"highest_filled": -5.37, "lowest_empty": -2.55}}, "dipole_e_Å": 0.32}, {"state": "the leaving gas", "is": "a molecule of NH₃", "lengths_Å": {"N163–H161": 1.01}, "stiff_vibrations_per_cm": [1662, 1665, 3448, 3569, 3574], "bonded_neighbours_Å": {"H161": "N163 1.01", "N163": "H164 1.01, H161 1.01, H165 1.01"}, "bader_charges_e": {"H161": 0.41, "N163": -1.22}, "homo_lumo_gap_eV": {"r²SCAN+rVV10": 6.21, "HSE06-D3(BJ)": 6.75}}]}, "structures": {"about": "Positions in Å of the reacting groups and the atoms that hold them, with the vacuum along +z. The slab is periodic in its plane, so two bonded atoms may be printed a cell apart. The minima and saddles are r²SCAN+rVV10's.", "the path's start": "N134 1.99 8.88 14.39; Si159 2.16 9.24 16.02; H160 2.57 8.03 16.76; H161 3.09 10.36 16.28; Cl162 0.38 9.86 16.94; N163 2.44 12.70 17.09; H164 1.73 12.09 17.52; H165 3.09 12.90 17.86", "the saddle": "N134 1.98 8.89 14.40; Si159 2.00 9.31 16.03; H160 2.46 8.16 16.85; H161 2.82 10.59 16.37; Cl162 0.14 9.85 16.81; N163 3.18 11.88 17.26; H164 2.32 11.84 17.80; H165 3.86 11.38 17.85", "the path's end": "N134 1.96 8.87 14.39; Si159 2.15 9.18 16.03; H160 2.29 7.89 16.76; H161 3.17 11.54 17.45; Cl162 0.49 10.14 16.89; N163 3.00 12.53 17.31; H164 2.08 12.71 17.68; H165 3.66 13.03 17.90"}, "run_times": ["search for the lowest product with the learned potential PET-MAD and D3(BJ), 2 runs (164 to 165 atoms): 539 to 781 s each on 16 vCPUs (AMD EPYC).", "first guesses at the step's saddles with the learned potential PET-MAD and D3(BJ) (164 atoms): 1,188 s on 16 vCPUs (AMD EPYC).", "relaxations with a learned potential, and not DFT (162 atoms): 41 s on one shared H100.", "checks of the proposed structures with the learned potential PET-MAD and D3(BJ) (164 atoms): 56 s on 8 vCPUs (AMD EPYC).", "single points of a molecule or a capped cluster in HSE06-D3(BJ), ωB97M-V, r²SCAN+rVV10, in a triple-zeta basis, in PySCF, 7 runs (3 to 10 atoms): 10 to 103 s each on 8 vCPUs (AMD EPYC, Intel Xeon).", "CCSD(T) of a molecule or a capped cluster in a triple-zeta basis, with MP2 in a quadruple-zeta one, in PySCF, 4 runs (3 to 7 atoms): 6 to 36 s each on 8 vCPUs (AMD EPYC, Intel Xeon).", "CCSD(T) of a molecule or a capped cluster in a triple-zeta basis, with MP2 in a quadruple-zeta one, in PySCF, 3 runs (10 atoms): 129 to 158 s each on 16 vCPUs (AMD EPYC, Intel Xeon)."]}